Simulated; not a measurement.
{"formula": "SrTiSiO5", "space_group": "C2/c", "property": "point defect", "of": {"defect": "Ti on Si's site"}, "method": {"name": "r²SCAN supercell at one k-point, searched from several starting structures in PBEsol, corrected for its size, and set against HSE06's band edges", "program": "VASP 6.6.1, with our DFT code for the band edges and the permittivity, and pydefect 0.10.1 for the correction"}, "notes": ["Charges from +4 to −2 were calculated, in a supercell of 80 atoms whose images lie 10.0 Å apart. There, at one mean-value k-point, away from Γ, VASP relaxed 20 defect structures with PBEsol, and then, with r²SCAN, the best at each charge that the defect held. A relaxation stops, often at its first step in the second functional, once it is predicted to gain under 4 meV more in the first or 8 meV in the second, and that gain is counted. One that runs out of steps may have up to 50 meV left. The size correction (after Kumagai and Oba) uses a static permittivity of 15 to over 200 by axis.", "Where Ti has a partly filled d or f shell, its levels are less sure, since r²SCAN misplaces such a shell.", "O₂ is taken as no richer than at 1000 K and 1 bar, and all else is at 0 K.", "An electron that might trap itself beside it wasn't sought. This Ti has no valence electron left to give once the defect's charge is 0, so at +2 the further holes are on the host's atoms. Only the nearest neighbours are listed, so longer bonds may be left out. In such a compound of Ti, HSE06's gap may be too wide as well as too narrow, and the levels' depths err with it. The edges' error also passes into the formation energies of charged states, and of those with a shallow or localised carrier.", "The remaining notes are on the crystal's structure and ground state.", "In a wide-gap oxide of Ti, V, Nb, Ta, Mo or W, the gap in r²SCAN is typically 0 to 15% below the measured edge of absorption, by our tests."], "caution": "Some of these results are doubtful; see the notes after them.", "values": {"host_band_gap_eV": 4.52, "stable_charges": [0], "further_charges_may_be_stable": true, "transition_levels": [], "formation_energy_with_fermi_level_at_valence_band_top_eV": {"0": 0.54}, "formation_energy_with_fermi_level_in_mid_gap_eV": 0.54, "growth_for_these_energies": {"favours_the_defect": "most", "chemical_potentials_from_elements_at_0_K_eV": {"Ti": -1.32, "Si": -0.41}, "in_equilibrium_with": ["solid SrSiO₃ from the Materials Project", "solid SrTiO₃ from the Materials Project"]}, "opposite_growth": {"chemical_potentials_from_elements_at_0_K_eV": {"Ti": -1.32, "Si": -0.27}, "in_equilibrium_with": ["solid SrSiO₃ from the Materials Project", "solid Sr₄Ti₅Si₄O₂₂ from the Materials Project", "solid SiO₂ from the Materials Project"], "adds_to_formation_energy_eV": 0.14}}, "structure": {"cell": {"a": 6.701, "b": 8.917, "c": 7.115, "beta": 113.64}, "sites": [["Sr", "4e", 0, 0.3314, 0.25], ["Ti", "4a", 0, 0, 0], ["Si", "4e", 0, 0.6858, 0.25], ["O", "4e", 0, 0.0611, 0.25], ["O", "8f", 0.0929, 0.2091, 0.6133], ["O", "8f", 0.1892, 0.4262, 0.9047]], "relaxed_in": "r²SCAN", "starting_structure": "a calculated one from the Alexandria database"}, "ground_state": {"method": "r²SCAN", "program": "our DFT code", "energy_above_hull_meV_per_atom": 4, "magnetic_order": "none"}, "notes_on_the_results": {"notes": ["Aligned by the mean electrostatic potential, HSE06's valence-band top lies 0.75 eV below r²SCAN's, and its conduction-band bottom 0.45 eV above r²SCAN's, whose gap is 3.31 eV with the supercell's settings. Unless it is said below, a deep level stays put while those edges move, so its depth changes by that edge's shift.", "At a charge of 0, it has 4 O at 1.82 Å, where Si had 4 O at 1.64 Å. At a charge of +2, it has 5 O at 1.77 to 2.01 Å, where Si had 4 O at 1.64 Å, and lies 0.9 Å off the site, and one O atom has moved 1.4 Å off its site, and two O have formed a bond of 1.48 Å. At a charge of +3, with one unpaired electron and 75% of the atoms' spin on two O, it has 5 O at 1.75 to 2.09 Å, where Si had 4 O at 1.64 Å, and lies 1.1 Å off the site, and one O atom has moved 1.4 Å off its site, and two O have formed a bond of 1.37 Å. At a charge of +1 the defect has the localised hole. 68% of its orbital is on one O, with 18% in all on two more O nearby. The first O's 2 bonds to Ti, of 1.87 Å, lengthen by 0.13 Å, and its bond to Sr, of 2.41 Å, lengthens by 0.02 Å.", "These energies put the crystal 4 meV per atom above its competing phases of other formulas, which is within the functional's error, so it is taken as level with them, which narrows the chemical potentials' range or fixes them.", "The following capture's numbers are only for information, and aren't settled, since the energy of one of its two charges isn't. At a charge of +1 the defect can capture an electron from the conduction-band bottom, which frees 3.64 eV. The atoms then move, by 2.4 amu^½ Å in mass-weighted distance, and give 1.30 eV to phonons, so the emission peaks at 2.35 eV. Of that relaxation, 0.39 eV is the correction for the cell's size, mostly for the ions' polarisation beyond it. The motion and its forces are only those within the cell. By the forces that set off that motion, the phonons' mean energy is 69 meV, and so the Huang–Rhys factor is 19. That makes the band 0.70 eV wide at half its height in the cold, and 0.75 eV at 300 K. The two states' parabolas cross 1.1 eV up, which is the classical barrier to capture without light. Any error in HSE06's gap passes into these energies.", "A hole traps itself beside it by 0.88 eV, and in the perfect crystal by 0.89 eV, so the defect hardly binds it, and the energy and levels at a charge of +1 aren't counted. Whether a charge more positive than 0 is stable isn't known, since that turns on an energy that this method can't give.", "These numbers aren't settled, and are only for information. With the Fermi level at the valence-band top, the formation energy came out at −0.94 eV at a charge of +4, −1.99 eV at +3, −1.17 eV at +2 and −0.34 eV at +1. A localised carrier's energy is from an orbital of the distorted cell without it, and moves with its band edge from r²SCAN to HSE06. Counted from the valence-band top, the runs put the level (+3/+2) at 0.82 eV, the level (+2/+1) at 0.83 eV and the level (+1/0) at 0.88 eV."], "on_the_method": {"known_error": "This sort of defect wasn't checked systematically, but donors' levels deeper than 0.1 eV were 0.4 eV from measured ones on average, and anion vacancies' 0.6 eV; formation energies were 0.5 eV off for Schottky and Frenkel pairs, nearly all in halides, and a like calculation of neutral oxygen vacancies was 0.8 eV off."}}, "run_times": {"this_property": ["Our DFT code, r²SCAN single point (16 atoms, 48 k-points): 9 s on 4 vCPUs (AMD EPYC).", "Our DFT code, HSE06 single point with band energies (16 atoms, 30 k-points, bands at 5 k-points): 71 s on 16 vCPUs (AMD EPYC).", "Our DFT code, r²SCAN single point with band energies (16 atoms, 120 k-points, bands at 4 k-points): 14 s on 4 vCPUs (AMD EPYC).", "Our DFT code, r²SCAN DFPT Γ-point phonons, permittivity and Born charges with their ground state (16 atoms, 48 k-points, further k-points of its own for the field's response): 31 s on 16 vCPUs (AMD EPYC).", "Our DFT code, r²SCAN DFPT Γ-point phonons with their ground state (16 atoms, 192 k-points): 63 s on 16 vCPUs (AMD EPYC).", "pydefect, finite-size charge corrections, 25 runs: 2 to 8 s each on 4 vCPUs (Intel Xeon), summing to 85 s.", "Its runs, timed or not, include those on the perfect crystal, and any on an element, but not those behind its hull of competing phases."]}}